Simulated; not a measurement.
{"formula": "ZnSc2S4", "space_group": "Fd-3m", "property": "relaxed structure and ground state", "method": {"name": "MS2", "program": "VASP 6.6.1", "in_general": "The crystal is relaxed with density functional theory in VASP, a plane-wave PAW code, using MS2, a meta-GGA functional, with spin. DFT starts from a learned potential's guess (PET-MAD or PET-OMat) where that lies near the starting structure, and from the starting structure too where the guess goes far. A few collinear magnetic orders are tried wherever a moment survives, and the relaxation keeps the starting symmetry unless such an order lowers it. All this is at 0 K, for perfectly ordered crystals, without zero-point energy, spin–orbit coupling, a Hubbard U or long-range dispersion forces. VASP gives the energies, forces and stresses, and our own optimiser moves the atoms and the cell, with the stress corrected for the finite cutoff. In our tests, runs on one structure settled in states up to 0.17 eV per atom apart, and volumes were up to 8% too small."}, "values": {"volume_Å3_per_atom": 20.57, "density_g_per_cm3": 3.27, "formation_energy_eV_per_atom": -1.731, "band_gap_eV": 0.92, "least_direct_gap_eV": 0.92, "magnetic_order": "none"}, "structure": {"origin_choice": 2, "cell": {"a": 10.483}, "sites": [["Zn", "8a", 0.125, 0.125, 0.125], ["Sc", "16d", 0.5, 0.5, 0.5], ["S", "32e", 0.2545, 0.2545, 0.2545]], "relaxed_in": "MS2", "starting_structure": "a calculated one from the Materials Project", "before_relaxation": {"space_group": "Fd-3m", "origin_choice": 2, "cell": {"a": 10.5}, "sites": [["Zn", "8a", 0.125, 0.125, 0.125], ["Sc", "16d", 0.5, 0.5, 0.5], ["S", "32e", 0.2544, 0.2544, 0.2544]]}}, "notes_on_the_results": {"notes": ["Relaxed ZnSc₂S₄: space group Fd-3m, 14 atoms in the primitive cell, 20.57 Å³ per atom, 3.27 g/cm³", "Neighbours: Zn has 4 S at 2.35 Å [ZnS₄ tetrahedron]. Sc has 6 S at 2.57 Å [ScS₆ octahedron]. S has 1 Zn at 2.35 Å and 3 Sc at 2.57 Å. The shortest Sc–Sc distance is 3.71 Å.", "Formation energy: −1.731 eV per atom, from hcp Zn (space group P6_3/mmc), hcp Sc (space group P6_3/mmc, ferromagnetic in MS2, unlike the real metal) and orthorhombic S₈ (space group Fddd).", "Magnetism: no moments survive from a start with parallel spins.", "Band gap (MS2): 0.92 eV, direct, at Γ."]}, "run_times": {"this_calculation": ["VASP, MS2 single point, 2 runs (14 atoms): 5.2 min (16 k-points, spin-polarised, light settings) and 5.8 min (4×4×4 k-mesh) on 4 vCPUs (AMD EPYC).", "The learned potential PET-OMat, finite-difference Hessian to precondition DFT's relaxation (14 atoms): 8 s on 4 vCPUs (Intel Xeon).", "VASP, MS2 relaxation (14 atoms, 4×4×4 k-mesh, 3 steps): 6.2 min on 16 vCPUs (Intel Xeon).", "VASP, MS2 single point with band energies (14 atoms, 4×4×4 k-mesh, bands at 34 k-points): 7.9 min on 16 vCPUs (AMD EPYC).", "Together these used 4.5 vCPU-hours."]}}